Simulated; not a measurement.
{"title": "Zn in place of Ga, by its depth in GaP(001)-2×4 with mixed dimers", "sort": "surface segregation", "process": "epitaxy on GaP from the vapour, or its doping, pretreatment or contamination", "equation": "Zn (deep) + Ga (shallow) → Zn (shallow) + Ga (deep)", "surface": "GaP(001)-2×4 with mixed dimers: one Ga–P dimer on a whole layer of paired Ga atoms. It is clean.", "series": [{"series": "surface segregation, as the crystal changes (dopant: Zn; its sublattice: cation sites; face: (001)-2×4 with mixed dimers; cover: none)", "what_changes": "the crystal", "here": "GaP"}, {"series": "surface segregation, as the dopant changes (its sublattice: cation sites; crystal: GaP; face: (001)-2×4 with mixed dimers; cover: none)", "what_changes": "the dopant", "here": "Zn"}, {"series": "surface segregation, as the face changes (dopant: Zn; its sublattice: cation sites; crystal: GaP; cover: none)", "what_changes": "the face", "here": "(001)-2×4 with mixed dimers"}], "method": {"slab": "The slab has 11 atomic layers, and was built at the bulk's r²SCAN+rVV10 lattice constants. Its lowest two layers are held, as is the underside's ending of H on three dangling bonds in four. The top's reconstruction and cover were chosen, and weren't tested against others. The dopant was relaxed from the lattice's sites. No other form, such as an interstitial, was searched for. For this record DFT relaxed all but the 56 held atoms of the slab's 188 (Ga₈₁ZnP₈₂H₂₄), in a periodic cell of 15.38 by 15.38 Å at 90° (2.36 nm²) that is 27.5 Å high.", "dft": "Plane-wave PAW DFT in our DFT code, with a cutoff of 510 eV (around which the plane waves fade out), the single k-point (0.25, 0.25), Gaussian smearing of 0.02 eV and a dipole correction. Structures were converged on r²SCAN+rVV10's own forces, to 0.03 eV/Å unless a doubt says otherwise, by our optimiser, in which a learned potential only chooses the next point. Each energy is then a single point with a search for lower electronic states, magnetic ones included. The values in HSE06-D3(BJ), rev-vdW-DF2 and RPBE are such single points on r²SCAN+rVV10's structures, and not those methods' own minima or saddles. RPBE has no dispersion term, so can put a state that dispersion binds, as it does a large adsorbed molecule, far too high.", "search": "Each slab was relaxed by DFT from the built lattice, with no search for rebuilt forms, so a lower form may exist.", "warnings": "The optimiser's points go through the program's interface for dynamics, which can warn of a trajectory's energy whenever the search jumps to an unrelated structure. A real change of electronic state at a given structure shows against its single point, and is then listed as a doubt."}, "known_errors": ["This sort of step missed our check against measurements. Against 6 measured segregation enthalpies on Si(001) and Ge(001), r²SCAN+rVV10 was off by 0.29 eV on average (53% of their mean size), and too low in 4. On the same structures the error was 0.30 eV (53%) in HSE06-D3(BJ), 0.26 eV (47%) in rev-vdW-DF2, 0.28 eV (51%) in RPBE. Of 9 differences over 0.3 eV between those cases, r²SCAN+rVV10 had the right sign in 8, and was off by 0.39 eV (72%) on average. The references are all one laboratory's, from growth that may not have reached equilibrium, and no compound was checked.", "On our structures, mostly of non-metals, VASP's single points repeated 133 of r²SCAN+rVV10's barriers to 0.008 eV on average (1% of their mean size), and 159 reaction energies to 0.012 eV (1%). A finer k-mesh moved such values by under 0.01 eV on average (under 1%), and by 0.17 eV at most.", "Segregation energies can depend more on the k-mesh than that average, where the dopant gives a carrier. A dopant can also give its carrier to the surface's own states, and its energy then needn't have levelled off by the deep reference's layer.", "Energies are electronic ones, extrapolated to no smearing, with no zero-point, thermal or entropy terms and no spin–orbit coupling. They hold for this slab and coverage, and the slab's size wasn't varied for this case."], "values": [{"quantity": "segregation energy to the top atomic layer", "definition": "The neutral slab's energy with the Zn atom there, less that with it in the sixth atomic layer, so it's negative where the shallower site is favoured. There is one Zn atom to 236 Å² of the face, so neither state is the dilute bulk's. Where a layer has several such sites, the lowest counts.", "eV": {"r²SCAN+rVV10": 0.15, "HSE06-D3(BJ)": -0.03, "rev-vdW-DF2": 0.14, "RPBE": 0.1}, "agreement": "The slab's 3 methods with dispersion lie on both sides of zero, and span 0.18 eV, or 120% of r²SCAN+rVV10's value. RPBE, without dispersion, has the same sign as r²SCAN+rVV10."}, {"quantity": "segregation energy to the second atomic layer (a fourfold site next to one cation)", "definition": "As for the value before, at this site.", "eV": {"r²SCAN+rVV10": -0.07, "HSE06-D3(BJ)": -0.2, "rev-vdW-DF2": -0.04, "RPBE": -0.05}, "agreement": "The slab's 3 methods with dispersion agree on the sign, and span 0.16 eV. RPBE, without dispersion, has the same sign as r²SCAN+rVV10."}, {"quantity": "segregation energy to the second atomic layer (a fourfold site next to two cations)", "definition": "As for the value before, at this site.", "eV": {"r²SCAN+rVV10": -0.07, "HSE06-D3(BJ)": -0.3, "rev-vdW-DF2": -0.03, "RPBE": -0.12}, "agreement": "The slab's 3 methods with dispersion agree on the sign, and span 0.27 eV. RPBE, without dispersion, has the same sign as r²SCAN+rVV10."}, {"quantity": "segregation energy to the second atomic layer (a threefold site next to one cation)", "definition": "As for the value before, at this site.", "eV": {"r²SCAN+rVV10": -0.34, "HSE06-D3(BJ)": -0.57, "rev-vdW-DF2": -0.27, "RPBE": -0.39}, "agreement": "The slab's 3 methods with dispersion agree on the sign, and span 0.30 eV, or 88% of r²SCAN+rVV10's value. RPBE, without dispersion, has the same sign as r²SCAN+rVV10."}, {"quantity": "segregation energy to the fourth atomic layer", "definition": "As for the value before, at this site.", "eV": {"r²SCAN+rVV10": -0.25, "HSE06-D3(BJ)": -0.33, "rev-vdW-DF2": -0.18, "RPBE": -0.19}, "agreement": "The slab's 3 methods with dispersion agree on the sign, and span 0.15 eV, or 60% of r²SCAN+rVV10's value. RPBE, without dispersion, has the same sign as r²SCAN+rVV10."}], "notes": ["HSE06-D3(BJ)'s values are less sure, since the program warned of the state “Zn in the fourth atomic layer” and the state “Zn in the sixth atomic layer” (gap may close)."], "states": {"about": "All of these are r²SCAN+rVV10's, unless a key names another method. An atom's number is its place in the cell, and a bonded neighbour is any atom within about 1.3 times the sum of the covalent radii, which at a saddle can be a mere contact. Atoms' moments are Hirshfeld's. A slab's gap and edges are those of the whole thin slab at its k-points, surface states and underside included, so they aren't the material's own. Those points omit Γ, so they can overstate even the slab's gap, and serve only to compare states. The dipole is the whole cell's, and is positive where its positive end is on top.", "each": [{"state": "Zn in the top atomic layer", "formula": "Ga₈₁ZnP₈₂H₂₄", "forms_relaxed_by_dft": 1, "bonded_neighbours_Å": {"Zn2": "P3 2.41, Ga10 2.44, Ga11 2.44"}, "bader_charges_e": {"Zn2": 0.35}, "moments_muB": {"cell": 1.0, "P3": 0.56}, "gap_eV": {"r²SCAN+rVV10": 0.4, "HSE06-D3(BJ)": 0.71}, "band_edges_from_the_vacuum_eV": {"r²SCAN+rVV10": {"highest_filled": -4.81, "lowest_empty": -4.4}, "HSE06-D3(BJ)": {"highest_filled": -4.87, "lowest_empty": -4.15}}, "dipole_e_Å": -0.22, "positions_Å": "Zn2 7.75 6.62 20.27; P3 7.75 9.03 20.29; Ga10 5.65 5.77 19.35; Ga11 9.84 5.78 19.34"}, {"state": "Zn in the second atomic layer (a fourfold site next to one cation)", "formula": "Ga₈₁ZnP₈₂H₂₄", "forms_relaxed_by_dft": 1, "bonded_neighbours_Å": {"Zn14": "P34 2.33, P30 2.36, P3 2.36, Ga13 2.64"}, "bader_charges_e": {"Zn14": 0.56}, "moments_muB": {"cell": 1.0, "P3": 0.39}, "gap_eV": {"r²SCAN+rVV10": 0.34, "HSE06-D3(BJ)": 0.65}, "band_edges_from_the_vacuum_eV": {"r²SCAN+rVV10": {"highest_filled": -4.82, "lowest_empty": -4.48}, "HSE06-D3(BJ)": {"highest_filled": -4.94, "lowest_empty": -4.29}}, "dipole_e_Å": -0.24, "positions_Å": "P3 7.80 9.02 20.33; Ga13 3.27 9.60 19.02; Zn14 5.91 9.59 19.03; P30 5.83 7.65 17.69; P34 5.85 11.59 17.82"}, {"state": "Zn in the second atomic layer (a fourfold site next to two cations)", "formula": "Ga₈₁ZnP₈₂H₂₄", "forms_relaxed_by_dft": 1, "bonded_neighbours_Å": {"Zn10": "P26 2.33, P30 2.35, Ga9 2.49, Ga2 2.66"}, "bader_charges_e": {"Zn10": 0.38}, "moments_muB": {"cell": 1.0, "Ga2": 0.25, "Zn10": 0.19, "Ga11": 0.13}, "gap_eV": {"r²SCAN+rVV10": 0.66, "HSE06-D3(BJ)": 0.96}, "band_edges_from_the_vacuum_eV": {"r²SCAN+rVV10": {"highest_filled": -4.81, "lowest_empty": -4.15}, "HSE06-D3(BJ)": {"highest_filled": -4.87, "lowest_empty": -3.9}}, "dipole_e_Å": -0.27, "positions_Å": "Ga2 7.79 6.92 20.06; Ga9 3.12 5.78 18.96; Zn10 5.61 5.79 19.04; P26 5.89 3.83 17.81; P30 5.87 7.69 17.67"}, {"state": "Zn in the second atomic layer (a threefold site next to one cation)", "formula": "Ga₈₁ZnP₈₂H₂₄", "forms_relaxed_by_dft": 1, "bonded_neighbours_Å": {"Zn9": "P29 2.30, P25 2.31, Ga10 2.76"}, "bader_charges_e": {"Zn9": 0.51}, "moments_muB": {"cell": 1.0, "Ga10": 0.22, "Zn9": 0.19}, "gap_eV": {"r²SCAN+rVV10": 0.5, "HSE06-D3(BJ)": 0.81}, "band_edges_from_the_vacuum_eV": {"r²SCAN+rVV10": {"highest_filled": -4.85, "lowest_empty": -4.35}, "HSE06-D3(BJ)": {"highest_filled": -4.94, "lowest_empty": -4.13}}, "dipole_e_Å": -0.29, "positions_Å": "Zn9 2.95 5.77 18.73; Ga10 5.66 5.82 19.20; P25 2.11 3.74 18.02; P29 2.11 7.78 17.97"}, {"state": "Zn in the fourth atomic layer", "formula": "Ga₈₁ZnP₈₂H₂₄", "forms_relaxed_by_dft": 6, "bonded_neighbours_Å": {"Zn45": "P61 2.36, P57 2.37, P32 2.43, P29 2.43"}, "bader_charges_e": {"Zn45": 0.7}, "moments_muB": {"cell": 1.0, "P3": 0.19}, "gap_eV": {"r²SCAN+rVV10": 0.11, "HSE06-D3(BJ)": 0.29}, "band_edges_from_the_vacuum_eV": {"r²SCAN+rVV10": {"highest_filled": -4.83, "lowest_empty": -4.72}, "HSE06-D3(BJ)": {"highest_filled": -4.95, "lowest_empty": -4.66}}, "dipole_e_Å": -0.22, "positions_Å": "P29 2.08 7.71 17.98; P32 -1.96 7.71 17.99; Zn45 0.05 7.70 16.63; P57 0.06 5.77 15.27; P61 0.06 9.61 15.24"}, {"state": "Zn in the sixth atomic layer", "formula": "Ga₈₁ZnP₈₂H₂₄", "forms_relaxed_by_dft": 2, "bonded_neighbours_Å": {"Zn73": "P58 2.34, P89 2.34, P93 2.35, P57 2.37"}, "bader_charges_e": {"Zn73": 0.66}, "moments_muB": {"cell": 0.87}, "gap_eV": {"r²SCAN+rVV10": 0.04, "HSE06-D3(BJ)": 0.14}, "band_edges_from_the_vacuum_eV": {"HSE06-D3(BJ)": {"highest_filled": -4.95, "lowest_empty": -4.81}}, "dipole_e_Å": -0.19, "positions_Å": "P57 0.06 5.75 15.27; P58 3.87 5.72 15.04; Zn73 1.90 5.76 13.77; P89 1.96 3.86 12.40; P93 1.94 7.67 12.40"}]}, "run_times": ["a run of our DFT code that needed more memory, 12 runs (188 atoms): 964 to 4,154 s each on 16 vCPUs (AMD EPYC, AMD EPYC 9755, Intel Xeon, Intel Xeon 6975P-C, Intel Xeon Platinum 8488C).", "r²SCAN+rVV10 relaxation in our DFT code, with the learned potential PET-MAD choosing the steps, 12 runs (188 atoms): 701 to 3,943 s each on 32 vCPUs (AMD EPYC, Intel Xeon).", "r²SCAN+rVV10 single point in our DFT code, with a search for lower electronic states, 12 runs (188 atoms): 319 to 1,513 s each on 16 vCPUs (AMD EPYC, Intel Xeon).", "rev-vdW-DF2 single point in our DFT code, with a search for lower electronic states, 6 runs (188 atoms): 201 to 905 s each on 16 vCPUs (AMD EPYC, Intel Xeon).", "RPBE single point in our DFT code, with a search for lower electronic states, 6 runs (188 atoms): 176 to 888 s each on 16 vCPUs (AMD EPYC, Intel Xeon).", "HSE06-D3(BJ) single point in our DFT code, with a search for lower electronic states, 6 runs (188 atoms): 1,225 to 3,231 s each on 32 vCPUs (AMD EPYC 9755, Intel Xeon)."]}